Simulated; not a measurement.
{"series": "GaN with 8 X on cation sites and 8 Zr on cation sites, in a cell of 48 formula units, as a film at +2% strain", "what_changes": "the element X", "about": "These values are gathered from the members' own records, and the series may have further members that aren't given here. A pair of members is compared in the methods that have both. The methods disagree on it if two put it in opposite orders, each by more than any stated margin, and it's otherwise too close to tell if one is within that margin. Signs are counted likewise. A percentage is null where the mean size is within the margin. Agreement between methods doesn't show that they're right.", "quantities": [{"quantity": "the wurtzite phase's gap, in eV", "methods_and_checks": ["DFT, from structures that the learned potential PET-MAD proposed. Each semilocal functional has its own relaxations, and any other method is a single point on those of r²SCAN+rVV10. A film is a bulk cell, strained from its own composition's stress-free wurtzite phase. The gap counts a defect's level. The nearest checks against measurements follow. The HSE06 gap, against AlScN, AlBN, AlYN and ZnMgO films: 12% off on 13 values (mark 10%); the changes are 39% off; 7 of 8 go the right way. This missed our marks."], "agreement": {"margin": 0.03, "all methods": {"on_each_pair's_order": {"agree": 3, "disagree": 0}}, "r²SCAN against r²SCAN+rVV10": {"on_each_pair's_order": {"agree": 3, "disagree": 0}, "mean_difference": 0.00667, "mean_absolute_difference_as_percent_of_the_mean_size": 0.4}, "PBEsol against r²SCAN+rVV10": {"on_each_pair's_order": {"agree": 3, "disagree": 0}, "mean_difference": -0.403, "mean_absolute_difference_as_percent_of_the_mean_size": 22.7}, "LDA against r²SCAN+rVV10": {"on_each_pair's_order": {"agree": 3, "disagree": 0}, "mean_difference": -0.253, "mean_absolute_difference_as_percent_of_the_mean_size": 14.3}, "HSE06 against r²SCAN+rVV10": {"on_each_pair's_order": {"agree": 3, "disagree": 0}, "mean_difference": 0.807, "mean_absolute_difference_as_percent_of_the_mean_size": 45.4}}}, {"quantity": "the barrier to uniform reversal by the layered hexagonal structure, in meV per formula unit"}, {"quantity": "the barrier on the lowest free path found, in meV per formula unit"}, {"quantity": "the polarisation that reverses by the layered hexagonal structure, in μC/cm²", "methods_and_checks": ["DFT, from structures that the learned potential PET-MAD proposed. Each semilocal functional has its own relaxations, and any other method is a single point on those of r²SCAN+rVV10. A film is a bulk cell, strained from its own composition's stress-free wurtzite phase. The nearest checks against measurements follow, for r²SCAN+rVV10. The polarisation, against the remanent one of AlScN, AlBN, AlYN, AlGdN, GaScN and ZnMgO films: 7% off on 15 values (mark 10%); the changes are 37% off; 6 of 6 go the right way. This met our marks."], "agreement": {"margin": 0.3, "all methods": {"on_each_pair's_order": {"agree": 3, "disagree": 0}}, "r²SCAN against r²SCAN+rVV10": {"on_each_pair's_order": {"agree": 3, "disagree": 0}, "mean_difference": 0.333, "mean_absolute_difference_as_percent_of_the_mean_size": 0.3}, "PBEsol against r²SCAN+rVV10": {"on_each_pair's_order": {"agree": 3, "disagree": 0}, "mean_difference": 0.0, "mean_absolute_difference_as_percent_of_the_mean_size": 0.1}, "LDA against r²SCAN+rVV10": {"on_each_pair's_order": {"agree": 3, "disagree": 0}, "mean_difference": 1.13, "mean_absolute_difference_as_percent_of_the_mean_size": 1.1}}}]}